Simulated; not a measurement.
{"formula": "Ba2ZnN2", "space_group": "I4/mmm", "property": "infrared spectrum", "method": {"name": "r²SCAN, from the harmonic vibrations at Γ and the Born charges", "program": "dft", "known_error": "In our tests of r²SCAN on 200 measured infrared and Raman lines of 41 crystals, half of the frequencies were within 1.6% and nine in ten within 7%, soft ones worst, but no intensity was compared with a measurement."}, "notes": ["By symmetry, the optical modes are 2A1g + 2Eg, seen in Raman spectra alone; and 2A2u + 2Eu, seen in infrared spectra alone.", "The lines are at their harmonic, transverse frequencies. Stability away from Γ wasn't calculated. Intensities are areas, averaged over directions and for a mole of the formula as it's written. A relative one has the largest as 100, and is null where symmetry forbids the line. Brackets give the direction of the field that is absorbed. Only the main shares of the kinetic energy are given. A line with no motion named may still stretch bonds."], "structure": {"cell": {"a": 4.175, "c": 12.906}, "sites": [["Ba", "4e", 0, 0, 0.3444], ["Zn", "2a", 0, 0, 0], ["N", "4e", 0, 0, 0.1409]], "relaxed_in": "r²SCAN", "starting_structure": "a measured one from the Crystallography Open Database"}, "values": {"infrared_active_lines": 4, "strongest_line_cm-1": 651, "its_intensity_km_per_mol": 2651, "total_intensity_km_per_mol": 5167, "highest_polar_longitudinal_frequency_cm-1": 756, "lines": [{"frequency_cm-1": 80, "symmetry": "Eg", "relative_intensity": null, "raman_active": true, "kinetic_energy": "Ba 93%"}, {"frequency_cm-1": 92, "symmetry": "Eu (⊥ c)", "relative_intensity": 30, "raman_active": false, "kinetic_energy": "Zn 50%, Ba 25%, N 24%", "motion": "shifts ZnN₂ groups"}, {"frequency_cm-1": 100, "symmetry": "Eg", "relative_intensity": null, "raman_active": true, "kinetic_energy": "N 93%", "motion": "turns ZnN₂ groups"}, {"frequency_cm-1": 126, "symmetry": "A1g", "relative_intensity": null, "raman_active": true, "kinetic_energy": "Ba 100%"}, {"frequency_cm-1": 159, "symmetry": "A2u (∥ c)", "relative_intensity": 24, "raman_active": false, "kinetic_energy": "Zn 52%, Ba 25%, N 22%", "motion": "shifts ZnN₂ groups"}, {"frequency_cm-1": 223, "symmetry": "Eu (⊥ c)", "relative_intensity": 40, "raman_active": false, "kinetic_energy": "N 68%, Zn 32%", "motion": "bends ZnN₂ groups"}, {"frequency_cm-1": 651, "symmetry": "A2u (∥ c)", "relative_intensity": 100, "raman_active": false, "kinetic_energy": "N 70%, Zn 30%", "motion": "stretches Zn–N antisymmetrically"}, {"frequency_cm-1": 651, "symmetry": "A1g", "relative_intensity": null, "raman_active": true, "kinetic_energy": "N 100%", "motion": "stretches Zn–N symmetrically"}]}, "ground_state": {"method": "r²SCAN", "program": "dft", "energy_above_hull_meV_per_atom": 0, "magnetic_order": "none"}, "notes_on_the_results": {"notes": ["The Born charges, as means over directions and each element's atoms, are 2.87 for Ba, 0.64 for Zn and −3.19 for N.", "The remaining notes are on the crystal's structure and ground state.", "At its size, the gap in r²SCAN is typically 20 to 40% too narrow, by our tests, and can be under half the real one."]}, "run_times": {"this_property": ["r²SCAN DFPT Γ-point phonons, permittivity and Born charges with their ground state (5 atoms, 400 k-points, 800-point k-mesh for the field's response in a reduced basis): 2.8 min on 16 vCPUs (AMD EPYC)."]}}